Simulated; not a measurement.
{"reaction": "PH2(OH) → PH + H2O", "what": "Reductive elimination of H–OH from hydroxyphosphine, in the gas", "ligands": {"OH": "hydroxo"}, "about": "Each species is calculated as one uncharged molecule in vacuum, in its lowest form found, whatever its form in a real solid, liquid or vapour. Molecules are chosen to fill series, and some have never been made.", "series": ["Reductive elimination of H–OH from MH2(OH), in the gas", "Reductive elimination of H–X from PH2X, in the gas"], "method": {"program": "The DFT code, in Gaussian basis sets, with all electrons and scalar relativity (X2C).", "structures": "Shapes, conformers and spins were searched with the learned potential OrbMol-v2. The lowest few of each spin were then relaxed in PBE0-D3(BJ), which also gave the harmonic vibrations. That used x2c-TZVPPall on C and H, and the energies' basis on other atoms.", "energies": "Single points on those structures, each with a search for lower electronic states, in x2c-TZVPPall (quadruple zeta from K on) with added diffuse functions, and with no counterpoise correction. Open shells are unrestricted, and so is a singlet where that lowers it. Each species has the spin that is lowest in ωB97M-V, which is the main method. ωB97M(2) is a double hybrid.", "CCSD(T)": "On restricted Hartree–Fock orbitals, in x2c-TZVPPall, plus MP2's change on going to x2c-QZVPPall with added diffuse functions. Hf to Hg instead have cc-pwCVTZ-PP and cc-pwCVQZ-PP, with core potentials. The valence is correlated, with any shells just under it, and the rest is frozen. It isn't extrapolated to a complete basis.", "thermal_terms": "An ideal gas at 1 bar, of rigid rotors with PBE0-D3(BJ)'s unscaled harmonic vibrations. The entropy of modes under about 100 cm⁻¹ is damped by Grimme's formula. Only one conformer counts, so entropies and free energies of floppy molecules are rough. All the methods share these terms, and the spin–orbit shift.", "charges_and_bond_orders": "Intrinsic charges and spin populations come from the DFT code's own form of intrinsic atomic orbitals, and bond orders are Wiberg–Mayer indices in similar orbitals.", "spin_orbit_coupling": "Only degenerate radicals' first-order lowering is counted, from their PBE0 orbitals, or for a free atom from the DFT code's built-in PBE atom."}, "check_against_measurements": "This reaction counts as unchecked, as the check had too few cases like it. On 16 measured enthalpies of reductive elimination (of H2, CH4, SiH4 or a halogen, mostly from groups 13 and 14), ωB97M-V is off by a mean of 11 kJ/mol (3.7%), and passes the marks that were set beforehand.", "check_of_the_search": "Of 139 random reactions that were searched again, with 2.5 times the effort and other random starts, 0 of 263 species and 2 of 32 saddles came out over 4 kJ/mol lower. The largest fall in a barrier was 41 kJ/mol (13%). The reaction enthalpies moved by a mean of 0.1 kJ/mol (0.04%). That leaves out 1 whose repeat hadn't ended.", "products_less_reactants": {"enthalpy_at_298_K_kJ_per_mol": {"ωB97M-V": 210.8, "PBE0-D3(BJ)": 196.3, "r²SCAN-D4": 194.8, "ωB97M(2)": 203.0, "CCSD(T)": 191.8}, "agreement": "The 5 values agree on its sign. They span 19 kJ/mol, or 9% of ωB97M-V's.", "its_parts_kJ_per_mol": {"ωB97M-V electronic energy": 215.9, "spin–orbit shift": 0.0, "PBE0-D3(BJ) zero-point energy": -12.0, "heating to 298 K": 6.9}, "PBE0-D3(BJ)_entropy_at_298_K_J_per_mol_K": 134, "ωB97M-V_Gibbs_energy_at_1_bar_kJ_per_mol": {"298 K": 171, "500 K": 143, "700 K": 116}, "D3(BJ)_dispersion's_part_of_PBE0's_value_kJ_per_mol": 3.1}, "barrier": {"path": "One step, in the reactant's spin, in which a hydrogen moves from the centre to the ligand, which leaves. No other mechanism was searched, and one may be faster. No saddle in the product's spin was searched, nor the crossing to it, so the real rate may be higher or lower by powers of ten.", "search": "It's the lowest found in 16 tries with the learned potential OrbMol-v2, refined in PBE0-D3(BJ). It was followed downhill to both sides in PBE0-D3(BJ) too.", "check_against_measurements": "This reaction counts as unchecked, as the check had too few cases like it. A check on 9 measured activation energies (of β-hydride elimination from alkyls of B, Al and Ga, and of the decay of SiH4, Si2H6 and GeH4) missed its marks, as only 5 gave a saddle in PBE0. With ωB97M-V added for such saddles, 9 of the same cases give one, and ωB97M-V is off by a mean of 10 kJ/mol (6.3%), and most on Si2H6, whose saddle lies under its products. Its changes between like molecules are 83% off, and too few are clear for a verdict.", "notes": ["The saddle is a singlet, and leads to products of that spin or to their complex. Reaching the triplet product needs a change of spin, and a saddle in that spin may lie lower."], "from_the_separate_reactants_to_the_saddle_without_tunnelling": {"enthalpy_at_298_K_kJ_per_mol": {"ωB97M-V": 270.6, "PBE0-D3(BJ)": 265.0, "r²SCAN-D4": 260.6, "ωB97M(2)": 273.2, "CCSD(T)": 271.8}, "agreement": "The 5 values agree on its sign. They span 13 kJ/mol, or 5% of ωB97M-V's.", "its_parts_kJ_per_mol": {"ωB97M-V electronic energy": 280.4, "spin–orbit shift": 0.0, "PBE0-D3(BJ) zero-point energy": -9.6, "heating to 298 K": -0.2}, "PBE0-D3(BJ)_entropy_at_298_K_J_per_mol_K": 5, "ωB97M-V_Gibbs_energy_at_1_bar_kJ_per_mol": {"298 K": 269, "500 K": 268, "700 K": 267}, "D3(BJ)_dispersion's_part_of_PBE0's_value_kJ_per_mol": 0.0}, "saddle_in_PBE0-D3(BJ)": {"imaginary_wavenumber_cm⁻¹": 1409, "breaking": [{"bond": "P–H", "length_Å": 1.623, "order": 0.5}, {"bond": "P–O", "length_Å": 1.949, "order": 0.74}], "forming": [{"bond": "O–H", "length_Å": 1.179, "order": 0.41}], "moving_hydrogen's_intrinsic_charge_e": 0.3, "centre's_intrinsic_charge_e": -0.04, "atoms_Å": "P 0.000 0.000 0.000; H 1.621 -0.025 0.086; H -0.034 1.406 0.188; O 1.616 0.224 -1.066; H 1.733 -0.609 -1.537"}}, "rates": {"method": "Transition-state theory for this one path, with no tunnelling or recrossing. It's capped where the step or its reverse would outrun the collisions of hard spheres 5 Å across. No saddle in the product's spin was searched, nor the crossing to it, so the real rate may be higher or lower by powers of ten. It's the forward rate alone, in the high-pressure limit, so a small molecule at a reactor's pressure can be far slower, and a surface far faster. The rates aren't checked against measurements, and an error of 10 kJ/mol changes one 8-fold at 300 °C. The methods share their entropies, whose error can be tenfold too, and isn't in the spread.", "200 °C": {"log10_of_the_rate_per_s": {"ωB97M-V": -16.6, "PBE0-D3(BJ)": -16.0, "r²SCAN-D4": -15.5, "ωB97M(2)": -16.9, "CCSD(T)": -16.8}, "spread_across_methods_in_powers_of_ten": 1.4, "in_ωB97M-V": {"set_by": "the saddle", "ΔH_kJ_per_mol": 270, "log10_of_the_prefactor_of_exp(−ΔH/RT)_per_s": 13.2}}, "300 °C": {"log10_of_the_rate_per_s": {"ωB97M-V": -11.3, "PBE0-D3(BJ)": -10.8, "r²SCAN-D4": -10.4, "ωB97M(2)": -11.6, "CCSD(T)": -11.4}, "spread_across_methods_in_powers_of_ten": 1.1, "in_ωB97M-V": {"set_by": "the saddle", "ΔH_kJ_per_mol": 270, "log10_of_the_prefactor_of_exp(−ΔH/RT)_per_s": 13.3}}, "400 °C": {"log10_of_the_rate_per_s": {"ωB97M-V": -7.6, "PBE0-D3(BJ)": -7.2, "r²SCAN-D4": -6.8, "ωB97M(2)": -7.8, "CCSD(T)": -7.7}, "spread_across_methods_in_powers_of_ten": 1.0, "in_ωB97M-V": {"set_by": "the saddle", "ΔH_kJ_per_mol": 270, "log10_of_the_prefactor_of_exp(−ΔH/RT)_per_s": 13.3}}}, "species": [{"species": "PH2(OH)", "name": "hydroxyphosphine", "formula": "H3OP", "spin": "singlet", "starts_relaxed": {"by the learned potential": 24, "by DFT, until clearly higher": 4}, "in_PBE0-D3(BJ)": {"bonds_to_the_centre": [{"ligand": "H", "count": 2, "distances_Å": {"P–H": 1.422}, "bond_order": 0.96, "relaxed_force_constant_N_per_m": 318, "ligand's_intrinsic_charge_e": -0.02}, {"ligand": "OH", "count": 1, "distances_Å": {"P–O": 1.657}, "bond_order": 0.85, "relaxed_force_constant_N_per_m": 416, "ligand's_intrinsic_charge_e": -0.4}], "angles_degrees": {"H–P–H": [92], "H–P–O": [98]}, "centre's_charge_e": {"intrinsic": 0.45, "Bader": 1.8}, "dipole_moment_D": 0.69, "highest_filled_level_eV": -7.36, "orbital_gap_eV": 6.64, "zero_point_energy_kJ_per_mol": 82.9, "entropy_at_298_K_J_per_mol_K": 251, "strongest_harmonic_infrared_bands_[cm⁻¹,km/mol]": [[267, 88], [814, 121], [1134, 58], [2373, 166], [3912, 120]], "atoms_Å": "P 0.000 0.000 0.000; H 0.657 -1.185 0.434; H 1.167 0.786 0.209; O -0.795 0.366 1.407; H -1.708 0.579 1.210"}}, {"species": "PH", "name": "phosphorus monohydride", "formula": "HP", "spin": "triplet", "⟨S²⟩_in_ωB97M-V": 2.004, "spins_tried": ["singlet", "triplet"], "starts_relaxed": {"by the learned potential": 18, "by DFT, until clearly higher": 2}, "in_PBE0-D3(BJ)": {"bonds_to_the_centre": [{"ligand": "H", "count": 1, "distances_Å": {"P–H": 1.427}, "bond_order": 1.0, "relaxed_force_constant_N_per_m": 323, "ligand's_intrinsic_charge_e": 0.02}], "centre's_charge_e": {"intrinsic": -0.02, "Bader": 0.52}, "centre's_intrinsic_spin_population": 2.04, "dipole_moment_D": 0.44, "highest_filled_level_eV": -7.4, "orbital_gap_eV": 4.52, "zero_point_energy_kJ_per_mol": 14.2, "entropy_at_298_K_J_per_mol_K": 196, "strongest_harmonic_infrared_bands_[cm⁻¹,km/mol]": [[2372, 63]], "atoms_Å": "P 0.000 0.000 0.000; H -0.622 0.498 1.184"}}, {"species": "H2O", "name": "water", "formula": "H2O", "smiles": "O", "spin": "singlet"}], "run_times": ["search over shapes, conformers and spins, with the learned potential OrbMol-v2, 3 runs (2 to 5 atoms): 13 to 26 s each on 4 vCPUs (AMD EPYC).", "PBE0-D3(BJ) relaxations and vibrations, in the DFT code, 3 runs (2 to 5 atoms): 7 to 16 s each on 4 vCPUs (AMD EPYC).", "single points in four functionals, with PBE0's charges and bond orders, in the DFT code, 4 runs (2 to 5 atoms): 8 to 31 s each on 4 vCPUs (AMD EPYC).", "CCSD(T) in a triple-zeta basis, and MP2 in a quadruple-zeta one, in the DFT code, 4 runs (2 to 5 atoms): 3 to 11 s each on 4 vCPUs (AMD EPYC).", "search for the saddle point, with the learned potential OrbMol-v2 (5 atoms): 39 s on 4 vCPUs (AMD EPYC).", "PBE0-D3(BJ) saddle search and vibrations, in the DFT code (5 atoms): 55 s on 4 vCPUs (AMD EPYC)."]}